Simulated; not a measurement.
{"fragment": "SiF4", "formula": "SiF4", "face": "CoSi(100)", "about": "Part of a network of reactions for the thermal atomic layer deposition of CoSi on itself. The slab was cut from the crystal at rev-vdW-DF2's lattice (a = 4.419 Å), and is 7.5 Å thick, with its lowest 50% of atoms held and Co and Si outermost. In rev-vdW-DF2 it had the lowest surface energy, by only 1 to 3%, of 29 endings of 6 low-index faces that aren't polar, each in its smallest cell, at chemical potentials midway between those of the film's equilibria with its two neighbouring solids. In rev-vdW-DF2's tests of this slab with Cl, CO and an adatom, a finer k-mesh than the energies' moved an energy of adsorption by up to 0.008 eV (0.5%), a wider cell (where the site was the same) by 0.005 eV (0.3%), and more held layers by 0.01 eV (0.7%), where the percentages are of those energies' mean size. The clean slab has no moment in rev-vdW-DF2, but r²SCAN+rVV10 has a magnetic state that is 20 meV an atom lower, which isn't used.", "method": "Plane-wave PAW DFT. rev-vdW-DF2 made the structures and vibrations, from starts that learned potentials proposed, and r²SCAN+rVV10, optB88-vdW and RPBE are single points on those structures. optB88-vdW is close kin to rev-vdW-DF2, so their agreement shows little, and RPBE has no dispersion, so it binds large fragments too weakly. A star marks what is adsorbed. Each fragment is alone in its cell on a clean face, where a film that grows is crowded and rough. Energies are electronic, with no zero-point energy unless they say so. The slab is Co48Si48, with its lowest 48 atoms held, in a cell of 1.17 nm² by 25 Å, with a dipole correction. Its k-mesh is 2×2 shifted for structures and 3×3 for energies, which are extrapolated from a Gaussian smearing of 0.2 eV. Each energy had a search for lower electronic states. rev-vdW-DF2's also tested for a magnet, and the other methods have spin only where it found one. Free molecules and solids were relaxed in rev-vdW-DF2 too, in cells and meshes of their own, and each method has one cutoff for them and the slab. Atoms count as bonded within 1.22 times the sum of their covalent radii plus 0.1 Å, and hollows of different stacking aren't told apart. Wavenumbers are with the slab held still, so by the reduced mass the stretch of a bond to one of its atoms is too low, by up to about half where that atom is much the lighter.", "search": "The learned potential PET-MAD relaxed 112 starts, which were made by bringing the free molecule down onto the face, so a form that lies behind a barrier isn't among them. It then tried 96 changes to the lowest. Another learned potential relaxed 144 more starts. DFT relaxed 5 of the proposed structures.", "known_errors": ["Against 9 binding energies of H, O and small molecules on Ru, Rh and Ir, derived from measurements, the mean absolute error was 0.33 eV (29% of the mean size) in rev-vdW-DF2, 0.49 (43%) in r²SCAN+rVV10, 0.33 (29%) in optB88-vdW and 0.29 (25%) in RPBE. In rev-vdW-DF2, all of them were too strong. RPBE's error is mostly that of NH₃ and two alkanes, which it binds too weakly or not at all. In rev-vdW-DF2, 7 differences between them of over 0.2 eV (0.61 on average) were 25% off, and 100% had the right sign. So rev-vdW-DF2 missed our pass mark (0.2 eV and 25%, with differences under 50% off and 85% right in sign). Trends between faces are barely tested. No measured case had a halogen, a precursor or a large ligand, or was on Mo or a compound.", "A random 75 early fragments were searched again, about three times as hard and from another seed. In rev-vdW-DF2 that found a state over 0.1 eV lower (3% of a mean formation energy) in 6 of them, by at most 0.8 eV. The larger ones among them had had about 50 to 65 starts on PET-MAD, where later ones have 112."], "adsorption_energy_eV": {"reaction": "SiF4(g) → SiF4*", "rev-vdW-DF2": -0.23, "r²SCAN+rVV10": -0.33, "optB88-vdW": -0.31, "RPBE": 0.11, "range": "0.44 eV, 180% of their mean size (0.10 eV without RPBE)", "signs": "differ, but only by RPBE's"}, "formation_energy_eV": {"reaction": "4 HF(g) + SiH4(g) → SiF4* + 4 H2(g)", "rev-vdW-DF2": -5.38, "r²SCAN+rVV10": -5.86, "optB88-vdW": -5.67, "RPBE": -4.52, "range": "1.34 eV, 25% of their mean size (0.48 eV without RPBE)", "signs": "agree"}, "desorption": {"about": "Whole, by detailed balance with an ideal gas, assuming that every collision sticks with no barrier, on 15 sites a nm². It may react sooner. The adsorbate's atoms vibrate harmonically on a rigid slab, with imaginary modes and those under 50 cm⁻¹ raised to that, which understates the entropy of what is loosely bound.", "°C": [200, 300, 400], "rev-vdW-DF2_zero_point_change_on_adsorbing_eV": 0.02, "free_energy_of_adsorption_at_10_Pa_eV": {"rev-vdW-DF2": [0.84, 1.05, 1.25], "r²SCAN+rVV10": [0.75, 0.95, 1.16], "optB88-vdW": [0.76, 0.97, 1.18]}, "log10_rate_constant_per_s": {"rev-vdW-DF2": [12.8, 13.1, 13.2], "r²SCAN+rVV10": [11.8, 12.2, 12.5], "optB88-vdW": [12.0, 12.4, 12.6], "range": [1.0, 0.9, 0.7]}, "unbound_at_this_structure_or_too_weakly_bound_for_a_rate_in": ["RPBE"]}, "in_rev-vdW-DF2": {"bonded": "no bond to the slab", "bonds_to_the_slab_Å": "none, and the nearest contact is 2.84 Å", "own_bonds_Å": {"F1–Si2": 1.58, "Si2–F3": 1.57, "Si2–F4": 1.57, "Si2–F5": 1.57}, "bader_charge_e": -0.06, "bader_charges_e": {"F1": -0.85, "Si2": 3.31, "F3": -0.84, "F4": -0.84, "F5": -0.83}, "work_function_eV": {"clean": 4.79, "with_it": 4.7}, "largest_move_of_a_slab_atom_Å": 0.02, "wavenumbers_cm-1": "13 18 25 35 36 44 248 249 357 362 365 750 960 979 985", "structure_Å": "F1 0.00 0.00 2.74; Si2 1.33 0.37 3.51; F3 2.47 -0.64 3.10; F4 1.76 1.84 3.16; F5 1.07 0.25 5.06"}, "run_times": ["a search for a fragment's poses with the learned potential PET-MAD (101 atoms): 1,182 s on 16 vCPUs (Intel Xeon).", "relaxations with a learned potential, and not DFT (101 atoms): 9 s on one shared H100.", "rev-vdW-DF2 relaxation of a slab, 6 runs (96 to 101 atoms): 26 to 790 s each on 16 vCPUs (AMD EPYC, Intel Xeon).", "rev-vdW-DF2 single point on a slab, with a search for lower electronic states, 3 runs (96 to 101 atoms): 18 to 463 s each on 16 vCPUs (AMD EPYC).", "r²SCAN+rVV10 single point on a slab, with a search for lower electronic states, 2 runs (96 to 101 atoms): 173 to 532 s each on 16 vCPUs (AMD EPYC).", "optB88-vdW single point on a slab, with a search for lower electronic states, 2 runs (96 to 101 atoms): 42 to 67 s each on 16 vCPUs (AMD EPYC, Intel Xeon).", "RPBE single point on a slab, with a search for lower electronic states, 2 runs (96 to 101 atoms): 36 to 39 s each on 16 vCPUs (AMD EPYC).", "rev-vdW-DF2 force constants of an adsorbate by finite differences in the DFT code (101 atoms): 461 s on 16 vCPUs (AMD EPYC)."]}